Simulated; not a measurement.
{"formula": "C18H12Lu2O14", "space_group": "P-1", "property": "relaxed structure and formation energy", "method": {"name": "r²SCAN+rVV10", "program": "dft", "known_error": "On molecular and organic crystals with hydrogen in our tests, none with a Hubbard U, it put 14 formation energies 0.1 eV per atom below their measured enthalpies, and made volumes 5% too small, on average. Its competing phases and elements may have used any of our builds. Put on one zero, their energies agreed within 0.13 meV per atom in nine of ten, but about one magnetic run in fifty ended in another state."}, "notes": ["The hull is built from a list of measured and predicted phases of these elements, in the same method. Most of those were relaxed by a learned potential and then loosely by DFT, which in a few left the potential's cell as it was.", "The formation energy leaves out zero-point energy, which matters with so much hydrogen.", "An organic compound can lie far above the hull and still keep, since its bonds change only over high barriers.", "The groups are judged by their atoms' distances, and leave out bonds to metals.", "A label such as H1 counts that element's sites, in the structure's order.", "Our list of phases has no other structure of this formula, so none was compared.", "The gap in r²SCAN+rVV10 is typically 20 to 30% too narrow, by our tests."], "values": {"formation_energy_eV_per_atom": -0.977, "energy_above_hull_meV_per_atom": 130, "cohesive_energy_eV_per_atom": 5.67, "band_gap_eV": 3.29, "gap_is_direct": false, "least_direct_gap_eV": 3.3, "density_g_per_cm3": 2.8, "volume_Å3_per_atom": 10.36, "magnetic_order": "none", "covalent_groups_of_non_metals_per_formula_unit": {"C8H4O4": 2, "H2O": 2, "C2O4": 1}, "dimensions_of_bonding": 3, "is_polar": false, "nearest_neighbours_Å": {"H–O": 0.98, "H–C": 1.08, "C–O": 1.25, "C–C": 1.38, "Lu–O": 2.18}, "neighbours": {"Lu": "8 O (7 at 2.18 to 2.32 and 1 at 2.61 Å) [distorted LuO₈ triangular dodecahedron]", "H1, H2, H3 and H5": "1 C at 1.08 Å", "H4 and H6": "1 O at 0.98 Å, facing 1 O at 1.70 to 1.71 Å (O–H···O 172 to 178°)", "C1 and C7": "3 C at 1.40 to 1.49 Å", "C2, C5 and C8": "2 O at 1.25 to 1.27 Å (119 to 127° apart) and 1 C at 1.48 to 1.55 Å", "C3, C4, C6 and C9": "1 H at 1.08 Å and 2 C at 1.38 to 1.40 Å (C–C–C 119 to 120°)", "O1": "1 C at 1.27 Å and 2 Lu at 2.32 and 2.61 Å", "O2, O3, O4, O5 and O7": "1 C at 1.25 to 1.27 Å and 1 Lu at 2.18 to 2.30 Å", "O6": "2 H at 0.98 Å (109° apart) and 1 Lu at 2.26 Å"}, "shortest_distances_of_other_pairs_Å": {"Lu–C": 2.82}, "lowest_mixture_of_other_formulas": [{"formula": "C", "share_of_atoms": 0.337}, {"formula": "H2O", "space_group": "R-3", "share_of_atoms": 0.326, "formation_energy_eV_per_atom": -1.067, "structure_is_from": "the Materials Project"}, {"formula": "Lu(CO3)(OH)", "space_group": "P2_12_12_1", "share_of_atoms": 0.304, "formation_energy_eV_per_atom": -2.345, "structure_is_by_analogy": true}, {"formula": "CO2", "space_group": "Pa-3", "share_of_atoms": 0.033, "formation_energy_eV_per_atom": -1.384, "structure_is_from": "the Materials Project"}], "energy_above_that_mixture_meV_per_atom": 130}, "measured": ["Measured at 295 K: a = 7.002 Å, b = 7.575 Å, c = 10.207 Å, α = 75.47°, β = 70.84° and γ = 88.25° (Li and Wang, Acta Crystallographica E, 2009; COD 2223504). The relaxed volume is 3.6% smaller. In the measured cell, the relaxed fractional coordinates put every atom but H within 0.20 Å of its measured place, and every H within 0.40 Å. A measured place of H is often rough, above all where it was found with X-rays, which hardly see H and put it too near the atom that it is bonded to.", "Measured: volume 10.74 Å³/atom (295 K, diffraction)."], "structure": {"cell": {"a": 6.957, "b": 7.426, "c": 10.077, "alpha": 74.88, "beta": 71.67, "gamma": 87.99}, "sites": [["Lu", "2i", 0.1886, 0.2836, 0.4863], ["H", "2i", 0.228, 0.4101, 0.1489], ["H", "2i", 0.182, 0.8046, 0.0889], ["H", "2i", 0.3398, 0.3887, 0.8959], ["H", "2i", 0.276, 0.6606, 0.332], ["H", "2i", 0.4314, 0.8085, 0.8497], ["H", "2i", 0.4937, 0.5859, 0.333], ["C", "2i", 0.0639, 0.4905, 0.8565], ["C", "2i", 0.126, 0.4659, 0.7077], ["C", "2i", 0.1281, 0.4477, 0.0839], ["C", "2i", 0.1913, 0.4373, 0.9415], ["C", "2i", 0.212, 0.9886, 0.2794], ["C", "2i", 0.3222, 0.8888, 0.0496], ["C", "2i", 0.3602, 0.997, 0.1339], ["C", "2i", 0.4176, 0.9285, 0.5575], ["C", "2i", 0.4613, 0.8909, 0.9161], ["O", "2i", 0.0317, 0.5374, 0.6193], ["O", "2i", 0.1117, 0.8344, 0.3485], ["O", "2i", 0.198, 0.1291, 0.3273], ["O", "2i", 0.2471, 0.9887, 0.6062], ["O", "2i", 0.2672, 0.357, 0.6723], ["O", "2i", 0.3583, 0.5502, 0.3346], ["O", "2i", 0.4707, 0.7638, 0.5921]], "relaxed_in": "r²SCAN+rVV10", "before_relaxation": {"source": "a measured one from the Crystallography Open Database", "space_group": "P-1", "cell": {"a": 7.002, "b": 7.575, "c": 10.207, "alpha": 75.47, "beta": 70.84, "gamma": 88.25}, "sites": [["Lu", "2i", 0.1902, 0.2772, 0.4845], ["H", "2i", 0.1975, 0.3761, 0.1385], ["H", "2i", 0.2123, 0.8078, 0.0871], ["H", "2i", 0.2908, 0.3609, 0.9033], ["H", "2i", 0.3034, 0.6407, 0.333], ["H", "2i", 0.4414, 0.8207, 0.8613], ["H", "2i", 0.4834, 0.5741, 0.3356], ["C", "2i", 0.0578, 0.4921, 0.8571], ["C", "2i", 0.1134, 0.4729, 0.7064], ["C", "2i", 0.1172, 0.4259, 0.0833], ["C", "2i", 0.1735, 0.4175, 0.9419], ["C", "2i", 0.2147, 0.9796, 0.2823], ["C", "2i", 0.3285, 0.885, 0.0519], ["C", "2i", 0.3631, 0.9908, 0.1353], ["C", "2i", 0.4177, 0.9315, 0.5581], ["C", "2i", 0.465, 0.8928, 0.9166], ["O", "2i", 0.0184, 0.5502, 0.6248], ["O", "2i", 0.1143, 0.8288, 0.3501], ["O", "2i", 0.2003, 0.117, 0.3308], ["O", "2i", 0.2481, 0.9916, 0.6081], ["O", "2i", 0.2512, 0.3651, 0.6674], ["O", "2i", 0.3652, 0.5421, 0.3415], ["O", "2i", 0.4692, 0.7714, 0.593]]}}, "notes_on_the_results": {"notes": ["DFT reaches this structure both by itself and after a learned potential has taken the relaxation's first steps. No distortion of lower symmetry was looked for, except any that an order of spins or orbitals brings, so the crystal may be unstable against one.", "Through its 8 O, Lu shares an edge with 1 Lu. That count leaves out C.", "The formation energy is relative to hcp Lu (ferromagnetic in r²SCAN+rVV10, unlike the real metal; the moments lower that metal by about 25 meV per Lu atom), H₂ molecules, graphite and O₂ molecules.", "No moments survive from a start with parallel spins.", "The band gap is indirect, from a point near k = (−0.2, 0.33, 0.17) to the zone-boundary point k = (0.5, −0.5, 0). The least direct gap lies at the zone-boundary point k = (0.5, −0.5, 0). Here k is in the reciprocal axes of the conventional cell."]}, "run_times": {"relaxation_and_ground_state": ["The learned potential PET-MAD, first guess at the structure, which DFT may not use (46 atoms): 35 s on 4 vCPUs (AMD EPYC).", "r²SCAN+rVV10 single point, 3 runs (46 atoms): from 13 s (24 k-points, spin-polarised) to 20 s (100 k-points) on 16 vCPUs (AMD EPYC), summing to 52 s.", "r²SCAN+rVV10 relaxation, 2 runs (46 atoms, 9 steps): 17 s (12 k-points) and 30 s (24 k-points) on 16 vCPUs (AMD EPYC).", "r²SCAN+rVV10 single point with band energies, 3 runs (46 atoms, 24 k-points): from 12 s (bands at 15 k-points) to 21 s (bands at 108 k-points) on 16 vCPUs (AMD EPYC), summing to 51 s.", "Together these used 42 vCPU-minutes."]}}